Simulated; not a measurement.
{"formula": "Sc3In", "space_group": "P6_3/mmc", "property": "relaxed structure and ground state", "method": {"name": "r²SCAN+rVV10", "program": "dft", "in_general": "The crystal is relaxed with density functional theory in a plane-wave PAW code, using r²SCAN+rVV10, with spin. That is r²SCAN, a meta-GGA functional, with the nonlocal rVV10 term for dispersion forces. DFT starts from a learned potential's guess (PET-MAD or PET-OMat) where that lies near the starting structure, and from the starting structure too where the guess goes far. A few collinear magnetic orders are tried wherever a moment survives, and the relaxation keeps the starting symmetry unless such an order lowers it. All this is at 0 K, for perfectly ordered crystals, without zero-point energy, spin–orbit coupling or a Hubbard U."}, "values": {"volume_Å3_per_atom": 22.89, "density_g_per_cm3": 4.53, "formation_energy_eV_per_atom": -0.39, "cohesive_energy_eV_per_atom": 4.21, "band_gap_eV": 0.0, "magnetic_order": "ferromagnetic", "net_spin_moment_μB_per_formula_unit": 1.88, "largest_atomic_spin_moment_μB": 0.46}, "structure": {"cell": {"a": 6.379, "c": 5.197}, "sites": [["Sc", "6h", 0.8307, 0.6614, 0.25], ["In", "2c", "1/3", "2/3", 0.25]], "relaxed_in": "r²SCAN+rVV10", "starting_structure": "a measured one from the Crystallography Open Database", "before_relaxation": {"space_group": "P6_3/mmc", "cell": {"a": 6.421, "c": 5.183}, "sites": [["Sc", "6h", 0.833, 0.666, 0.25], ["In", "2c", "1/3", "2/3", 0.25]]}}, "measured": ["Measured at an unlisted temperature: a = 6.421 Å and c = 5.183 Å (Compton and Matthias, Acta Crystallographica 15, 94, 1962; COD 2310365). The relaxed volume is 1.0% smaller. In the measured cell, the relaxed fractional coordinates put every atom within 0.03 Å of its measured place."], "notes_on_the_results": {"notes": ["Relaxed Sc₃In: space group P6_3/mmc, 8 atoms in the primitive cell, 22.89 Å³ per atom, 4.53 g/cm³", "Neighbours: Sc has 8 Sc (2 at 3.14, 4 at 3.20 and 2 at 3.24 Å) and 4 In (2 at 3.17 and 2 at 3.19 Å) [anticuboctahedron]. In has 12 Sc (6 at 3.17 and 6 at 3.19 Å) [anticuboctahedron].", "Formation energy: −0.390 eV per atom, from hcp Sc (space group P6_3/mmc, ferromagnetic in r²SCAN+rVV10, unlike the real metal; the moments lower it by about 40 meV per atom) and fcc In (space group Fm-3m).", "Magnetism: ferromagnetic, with a net moment of 1.88 μB per formula unit (μ₀M = 0.239 T). The moments within atomic spheres, whose radii are about 0.4 of each atom's shortest bond and so grow with it, are Sc 0.46, In −0.08 μB.", "This is the lowest state found from ten collinear starts. On the structure relaxed from parallel spins, rougher runs with fewer k-points give the states these energies in meV per Sc, by the share of Sc–Sc pairs that are opposed: parallel, 0; 1/3 at 3.20 Å and 1/3 at 4.48 Å, +13.1; half at 3.20 Å and half at 4.48 Å (0.3 μB on Sc), +19.9; none at 3.20 Å and half at 4.48 Å (0.3 μB on only 2/3 of the Sc), +25. With each relaxed and with the full k-points, the best other state lies 12.1 meV per Sc higher. The list leaves out further states, from +30 up.", "Band gap (r²SCAN+rVV10): none, so it is a metal. The density of states at the Fermi level, averaged over about 0.1 eV, is 0.76 per eV per atom. Its spin polarisation is 79%, in favour of the majority spin."]}, "run_times": {"this_calculation": ["r²SCAN+rVV10 single point, 5 runs (8 atoms): from 6 s (252 k-points, light settings) to 15 s (252 k-points, spin-polarised, light settings) on 4 vCPUs (AMD EPYC), summing to 51 s.", "r²SCAN+rVV10 single point, 7 runs (spin-polarised): from 6 s (8 atoms, 640 k-points) to 63 s (16 atoms, 320 k-points) on 16 vCPUs, summing to 2.2 min.", "r²SCAN+rVV10 relaxation, 2 runs (spin-polarised, 5 steps): 10 s (8 atoms, 252 k-points) and 24 s (16 atoms, 108 k-points) on 16 vCPUs.", "r²SCAN+rVV10 single point, 2 runs (spin-polarised, light settings): 12 s (8 atoms, 252 k-points) and 16 s (16 atoms, 126 k-points) on 16 vCPUs.", "r²SCAN+rVV10 single point with band energies (8 atoms, 640 k-points, bands at 136 k-points, spin-polarised): 15 s on 16 vCPUs (AMD EPYC).", "Together these used 59 vCPU-minutes."]}}